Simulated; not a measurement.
{"formula": "HfTiPd2", "space_group": "P2_1/m", "property": "relaxed structure and formation energy", "method": {"name": "r²SCAN", "program": "dft", "known_error": "On alloys and other crystals with few anions or none in our tests, it missed measured formation enthalpies by 0.05 eV per atom and volumes by 1.5% on average. Its competing phases and elements may have used any of our builds. Put on one zero, their energies agreed within 0.13 meV per atom in nine of ten, but about one magnetic run in fifty ended in another state."}, "notes": ["A learned potential took the relaxation's first steps, and DFT finished it. No distortion of lower symmetry was looked for, except any that an order of spins or orbitals brings, so the crystal may be unstable against one.", "The values with spin–orbit coupling rest on a further run, with no atom moved and the spins started along c. All the others leave it out.", "The hull is built from a list of measured and predicted phases of these elements, in the same method. Most of those were relaxed by a learned potential and then loosely by DFT, which in a few left the potential's cell as it was.", "In our tests the cohesive energies of 22 transition metals missed by 0.4 eV per atom on average, and a compound carries its elements' errors in proportion.", "The states at the Fermi level are averaged over about 0.1 eV.", "A label such as Pd1 counts that element's sites, in the structure's order.", "The formation energy is relative to hcp Hf, ω-Ti (lower in r²SCAN than its usual form) and fcc Pd (ferromagnetic in r²SCAN, unlike the real metal; the moments lower that metal by about 10 meV per Pd atom).", "Our list of phases has no other structure of this formula, so none was compared.", "r²SCAN can give a metal moments that are too large, or that the real one lacks, and can choose the wrong order."], "values": {"formation_energy_eV_per_atom": -0.593, "energy_above_hull_meV_per_atom": 61, "cohesive_energy_eV_per_atom": 5.4, "band_gap_eV": 0.0, "states_at_fermi_level_per_eV_per_atom": 0.82, "unenhanced_sommerfeld_coefficient_mJ_per_K2_per_mol_of_atoms": 1.93, "density_g_per_cm3": 10.87, "volume_Å3_per_atom": 16.77, "magnetic_order": "antiferromagnetic", "kind_of_order_is_decided_in_this_method": true, "net_moment_μB_per_formula_unit": 0.0, "formation_energy_with_spin_orbit_eV_per_atom": -0.594, "band_gap_with_spin_orbit_eV": 0.0, "states_at_fermi_level_with_spin_orbit_per_eV_per_atom": 0.83, "dimensions_of_bonding": 3, "is_polar": false, "nearest_neighbours_Å": {"Ti–Pd": 2.74, "Hf–Pd": 2.78}, "neighbours": {"Hf": "8 Pd at 2.78 to 3.11 Å and 4 Ti (1 at 2.86, 1 at 2.91 and 2 at 3.14 Å) [anticuboctahedron]", "Ti": "8 Pd (7 at 2.74 to 2.84 and 1 at 3.21 Å) and 4 Hf (1 at 2.86, 1 at 2.91 and 2 at 3.14 Å) [anticuboctahedron]", "Pd1": "4 Ti (1 at 2.78, 2 at 2.83 and 1 at 3.21 Å), 4 Hf (2 at 2.78, 1 at 2.79 and 1 at 2.80 Å) and 4 Pd (1 at 2.87, 1 at 2.90 and 2 at 2.96 Å) [anticuboctahedron]", "Pd2": "4 Ti (2 at 2.74, 1 at 2.75 and 1 at 2.84 Å), 4 Hf (3 at 2.83 and 1 at 3.11 Å) and 4 Pd (1 at 2.87, 1 at 2.90 and 2 at 2.99 Å) [anticuboctahedron]"}, "shortest_distances_of_other_pairs_Å": {"Hf–Hf": 3.95, "Ti–Ti": 3.99}, "lowest_mixture_of_other_formulas": [{"formula": "Hf3Pd5", "space_group": "P4/mmm", "share_of_atoms": 0.5, "formation_energy_eV_per_atom": -0.797, "structure_is_by_analogy": true}, {"formula": "Ti2Pd", "space_group": "I4/mmm", "share_of_atoms": 0.375, "formation_energy_eV_per_atom": -0.453, "structure_is_from": "the Materials Project"}, {"formula": "HfPd", "space_group": "Cmcm", "share_of_atoms": 0.125, "formation_energy_eV_per_atom": -0.684, "structure_is_from": "the Materials Project"}], "energy_above_that_mixture_meV_per_atom": 61}, "structure": {"cell": {"a": 4.995, "b": 4.662, "c": 5.772, "beta": 93.74}, "sites": [["Hf", "2e", 0.1991, 0.25, 0.2268], ["Ti", "2e", 0.2135, 0.25, 0.7232], ["Pd", "2e", 0.6824, 0.25, 0.0088], ["Pd", "2e", 0.6873, 0.25, 0.5059]], "relaxed_in": "r²SCAN", "before_relaxation": {"source": "a calculated one from the Alexandria database", "space_group": "Pmmn", "origin_choice": 2, "cell": {"a": 4.667, "b": 5.81, "c": 5.005}, "sites": [["Hf", "2a", 0.25, 0.25, 0.1961], ["Ti", "2b", 0.25, 0.75, 0.2239], ["Pd", "4e", 0.25, 0.0015, 0.6884]]}}, "notes_on_the_results": {"notes": ["The crystal's relaxation began in space group Pmmn with 8 atoms in the primitive cell, and didn't keep that symmetry."]}, "run_times": {"relaxation_and_ground_state": ["The learned potential PET-MAD, first guess at the structure, which DFT may not use (8 atoms): 13 s on 4 vCPUs (AMD EPYC).", "r²SCAN single point, 8 runs (8 atoms): from 11 s (72 k-points, spin-polarised) to 35 s (240 k-points, spin-polarised, light settings) on 4 vCPUs (Intel Xeon), summing to 3.0 min.", "r²SCAN single point, 17 runs (spin-polarised): from 13 s (16 atoms, 120 k-points, light settings) to 3.0 min (32 atoms, 256 k-points) on 16 vCPUs (Intel Xeon), summing to 15 min.", "r²SCAN relaxation, 7 runs (spin-polarised): from 24 s (8 atoms, 300 k-points, 6 steps) to 7.6 min (32 atoms, 84 k-points, 7 steps) on 16 vCPUs (Intel Xeon), summing to 19 min.", "r²SCAN single point with band energies (32 atoms, 256 k-points, bands at 250 k-points, spin-polarised): 7.1 min on 16 vCPUs (Intel Xeon).", "r²SCAN single point with density of states (32 atoms, 45 k-points, 360-point k-mesh for the density of states, spin-polarised): 3.8 min on 16 vCPUs (Intel Xeon).", "r²SCAN+SOC single point with density of states (32 atoms, 45 k-points, 360-point k-mesh for the density of states): 26 min on 16 vCPUs (Intel Xeon).", "Together these used 19 vCPU-hours."]}}